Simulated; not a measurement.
{"material": "amorphous Ge₄₅Sb₁₈Te₃₇", "nominal_atomic_percent": {"Ge": 45.0, "Sb": 18.0, "Te": 37.0}, "how_its_cells_were_made": "A learned potential (a NEP) cooled 6 melts of about 100 atoms (starting temperature 1200 K) at 0.7 K/ps, under 0.3 GPa, and another, PET-MAD, annealed them. VASP, in r²SCAN+rVV10 without spin, then relaxed each glass's atoms and volume at 0 K. The melts were cooled under a load, which was chosen to bring six trial glasses near their measured densities. So fast a quench leaves more disorder than a real glass has, and the composition may really crystallise or unmix.", "cell": "Number 5 of 6. One cell's values scatter about the glass's.", "atoms_in_the_cell": {"Ge": 45, "Sb": 18, "Te": 37}, "structure": {"method": "A learned potential's quench, last relaxed in r²SCAN+rVV10 by our DFT code.", "cubic_cell_side_angstrom": 14.538, "positions_angstrom": {"Ge": [[7.12, 2.29, 12.18], [14.53, 7.27, 3.96], [6.23, 2.06, 1.96], [10.23, 0.74, 6.29], [13.19, 9.6, 9.49], [2.53, 7.2, 1.19], [13.5, 6.14, 2.01], [13.68, 14.24, 12.26], [9.39, 2.05, 4.36], [7.24, 3.42, 9.95], [6.54, 4.18, 0.49], [7.11, 9.46, 13.97], [3.67, 4.98, 11.72], [1.18, 13.22, 0.71], [0.16, 5.47, 5.61], [2.3, 7.78, 3.56], [4.29, 13.1, 7.6], [10.66, 1.64, 13.68], [3.96, 10.33, 1.38], [13.6, 8.66, 7.21], [13.69, 0.44, 7.98], [0.13, 1.89, 13.19], [7.23, 6.13, 3.97], [12.64, 13.98, 10.01], [2.07, 8.02, 9.59], [8.33, 12.3, 11.31], [2.78, 10.16, 3.57], [10.1, 11.6, 7.71], [10.62, 11.45, 11.73], [1.62, 0.57, 8.28], [5.04, 12.51, 1.23], [6.94, 1.94, 4.32], [6.82, 1.83, 8.2], [3.73, 6.77, 5.27], [0.43, 10.96, 3.65], [11.78, 11.64, 9.56], [7.78, 0.12, 1.37], [5.64, 8.53, 1.23], [4.73, 6.28, 0.58], [9.65, 8.16, 1.5], [10.04, 8.98, 11.78], [13.45, 9.32, 4.82], [6.74, 10.46, 11.71], [8.84, 0.41, 8.32], [11.12, 13.01, 5.96]], "Sb": [[0.66, 9.51, 11.33], [14.3, 10.97, 1.06], [11.66, 3.28, 9.75], [12.18, 2.42, 6.99], [7.31, 12.36, 2.69], [7.79, 12.53, 8.65], [13.63, 12.58, 6.77], [10.38, 0.87, 10.53], [1.98, 9.48, 14.38], [4.76, 8.2, 9.45], [5.61, 3.31, 6.22], [14.08, 6.88, 12.31], [10.65, 4.43, 4.6], [12.54, 3.68, 2.53], [7.77, 14.28, 13.15], [5.46, 8.44, 6.54], [3.09, 13.66, 2.58], [10.86, 9.32, 4.19]], "Te": [[8.89, 3.64, 13.54], [9.35, 4.93, 9.67], [1.11, 5.61, 10.21], [8.68, 7.39, 13.47], [1.64, 8.94, 7.19], [0.22, 13.44, 4.42], [10.69, 12.05, 3.58], [0.18, 3.24, 4.27], [9.89, 9.14, 6.83], [4.87, 5.05, 3.58], [12.27, 7.89, 0.54], [5.15, 4.91, 9.45], [3.27, 0.71, 6.23], [0.92, 5.3, 0.45], [4.61, 7.3, 12.65], [4.43, 10.91, 5.46], [9.11, 5.25, 2.33], [3.61, 1.79, 1.99], [9.0, 10.92, 0.5], [14.21, 0.81, 1.08], [2.44, 5.11, 6.86], [12.8, 6.1, 7.27], [6.51, 14.01, 5.04], [1.87, 12.55, 8.74], [7.69, 5.46, 6.45], [5.1, 13.41, 13.31], [7.06, 8.71, 3.47], [2.79, 1.8, 10.3], [5.14, 0.4, 9.78], [8.05, 8.9, 10.03], [1.51, 13.04, 12.63], [11.83, 12.82, 13.6], [12.5, 3.55, 13.39], [4.47, 10.86, 10.52], [11.77, 7.51, 10.44], [4.84, 2.95, 13.26], [10.25, 0.88, 2.06]]}}, "density": {"method": "The volume that VASP's r²SCAN+rVV10 gave after the learned potential's quench.", "known_error": "It was about 4% under the measured density in 32 chalcogenide glasses and films.", "g_per_cm3": 5.5}, "thermal_conductivity": {"method": "Calculated by the harmonic theory of Allen and Feldman, in r²SCAN+rVV10 without spin, by our plane-wave PAW DFT code. That relaxed the cell's atoms again at its volume, to 0.003 eV/Å, and found its force constants by perturbation theory, at 300 eV and Γ. They were interpolated to 4×4×4 wavevectors. The long-ranged forces of the Born charges are left out in this cell, where the filled and empty levels at that k-point, which may be a defect's, lie within 0.5 eV, and the levels there are smeared by 0.05 eV. A mode's diffusivity sums its couplings to the others by the heat flux, and we gave that sum's delta function a Gaussian's standard deviation of 0.35 meV, which is four spacings of the lower half of the modes. The modes have Bose–Einstein statistics, and the structure is frozen at every temperature. Anharmonicity, the long free paths of sound waves, any electrons' heat and a film's interfaces are left out.", "known_error": "It usually reads low, and it failed its check on changes. For about 35 chalcogenide glasses and films at room temperature, it gave a median of about 0.75 of the measured value, and 0.6 to 1.15 for eight in ten. Most bulk selenides read about 0.7, as did Ge₂Sb₂Te₅, the best-measured film, while one laboratory's films and two Te-rich glasses mostly read high. It followed the changes among bulk Ge–Ga–Se glasses, but among like tellurides it did worse than assuming none. Other temperatures are unchecked, and many such glasses soften or crystallise below 600 K.", "at_300_k_w_per_m_k": 0.152, "along_x_y_and_z_at_300_k_w_per_m_k": [0.162, 0.129, 0.165], "by_temperature_w_per_m_k": {"100 K": 0.141, "150 K": 0.147, "200 K": 0.15, "250 K": 0.151, "300 K": 0.152, "400 K": 0.153, "500 K": 0.153, "600 K": 0.153}}, "run_times": ["r²SCAN+rVV10 relaxation, perturbation theory and Allen–Feldman sums in our DFT code (100 atoms): 975 s on 16 vCPUs (AMD EPYC)."]}